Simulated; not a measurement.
{"formula": "SnH4", "space_group": "C2/c", "property": "relaxed structure and formation energy", "method": {"name": "r²SCAN+rVV10", "program": "dft", "known_error": "On molecular and organic crystals with hydrogen in our tests, none with a Hubbard U, it put 14 formation energies 0.1 eV per atom below their measured enthalpies, and made volumes 5% too small, on average. Its competing phases and elements may have used any of our builds. Put on one zero, their energies agreed within 0.13 meV per atom in nine of ten, but about one magnetic run in fifty ended in another state."}, "notes": ["A learned potential took the relaxation's first steps, and DFT finished it. No distortion of lower symmetry was looked for, except any that an order of spins or orbitals brings, so the crystal may be unstable against one.", "The values with spin–orbit coupling rest on a further run, with no atom moved. All the others leave it out.", "The hull is built from a list of measured and predicted phases of these elements, in the same method. Most of those were relaxed by a learned potential and then loosely by DFT, which in a few left the potential's cell as it was.", "The formation energy leaves out zero-point energy, which matters with so much hydrogen.", "The cohesive energy is relative to free atoms, and not to free molecules.", "A label such as H1 counts that element's sites, in the structure's order.", "The formation energy is relative to grey Sn and H₂ molecules.", "A real form can lie above another if it is made at high pressure or temperature. DFT can also misrank two forms, as r²SCAN puts rutile above anatase, and hcp Co above bcc.", "In a crystal of molecules, the gap in r²SCAN+rVV10 was typically 35 to 45% narrower than by G₀W₀ in our tests."], "values": {"formation_energy_eV_per_atom": 0.255, "energy_above_hull_meV_per_atom": 259, "cohesive_energy_eV_per_atom": 2.31, "band_gap_eV": 5.12, "gap_is_direct": false, "least_direct_gap_eV": 5.49, "density_g_per_cm3": 2.78, "volume_Å3_per_atom": 14.66, "magnetic_order": "none", "formation_energy_with_spin_orbit_eV_per_atom": 0.256, "band_gap_with_spin_orbit_eV": 5.1, "least_direct_gap_with_spin_orbit_eV": 5.48, "dimensions_of_bonding": 0, "is_polar": false, "nearest_neighbours_Å": {"Sn–H": 1.71}, "neighbours": {"Sn": "4 H at 1.71 Å [SnH₄ tetrahedron]", "H1": "1 Sn at 1.71 Å", "H2": "1 Sn at 1.71 Å"}, "lowest_mixture_of_other_formulas": [{"formula": "H2", "space_group": "I4/mmm", "share_of_atoms": 0.8, "formation_energy_eV_per_atom": -0.004, "structure_is_from": "the Materials Project"}, {"formula": "Sn", "share_of_atoms": 0.2}], "energy_above_that_mixture_meV_per_atom": 259}, "structure": {"cell": {"a": 8.839, "b": 4.413, "c": 8.859, "beta": 121.92}, "sites": [["Sn", "4e", 0, 0.0444, 0.25], ["H", "8f", 0.0472, 0.2694, 0.4268], ["H", "8f", 0.1798, 0.1797, 0.8055]], "relaxed_in": "r²SCAN+rVV10", "before_relaxation": {"source": "a measured one, of the deuterated compound, from the Crystallography Open Database", "space_group": "C2/c", "cell": {"a": 8.874, "b": 4.547, "c": 8.757, "beta": 119.29}, "sites": [["Sn", "4e", 0, 0.0742, 0.25], ["H", "8f", 0.0351, 0.2858, 0.4235], ["H", "8f", 0.1763, 0.1461, 0.8035]]}}, "measured": ["Measured at 5 K: a = 8.874 Å, b = 4.547 Å, c = 8.757 Å and β = 119.29° (Maley et al., Acta Crystallographica B, 2008; COD 2104156). That crystal had deuterium in place of hydrogen. The relaxed volume is 4.8% smaller. In the measured cell, the relaxed fractional coordinates put every atom within 0.16 Å of its measured place."], "notes_on_the_results": {"notes": ["The strongest bonds, judged by their lengths, form separate SnH₄ groups, and the shortest contact between those is H–H at 2.77 Å.", "Another structure of this formula, one from the Materials Project in space group Cmcm, lies 53 meV per atom below the crystal. That structure has a formation energy of 0.202 eV per atom and 12.9 Å³ per atom, and is listed with 10 atoms in its primitive cell. On its own mesh of k-points, that structure's gap is zero in r²SCAN+rVV10.", "The relaxed crystal is itself among the listed phases, and the Materials Project or the COD lists a sample in its space group.", "No moments survive from a start with parallel spins.", "The band gap is indirect, from a point near k = (0, 0.27, 0) to a point near k = (0.52, 0.49, −0.37). The least direct gap lies at a point near k = (0.34, 0.44, −0.25). Here k is in the reciprocal axes of the conventional cell."]}, "run_times": {"relaxation_and_ground_state": ["r²SCAN+rVV10 single point, 2 runs (10 atoms): 5 s (50 k-points) and 11 s (64 k-points, spin-polarised) on 4 vCPUs (Intel Xeon).", "r²SCAN+rVV10 relaxation, 3 runs (10 atoms): from 5 s (288 k-points, 2 steps) to 13 s (64 k-points, 9 steps) on 16 vCPUs (Intel Xeon), summing to 24 s.", "r²SCAN+rVV10 single point with band energies (10 atoms, 64 k-points, bands at 150 k-points): 6 s on 16 vCPUs (Intel Xeon).", "r²SCAN+rVV10 single point with band energies, 2 runs (10 atoms, 64 k-points): 8 s (bands at 34 k-points) and 10 s (bands at 78 k-points) on 4 vCPUs (Intel Xeon).", "r²SCAN+rVV10+SOC single point with band energies (10 atoms, 50 k-points, bands at 14 k-points): 6 s on 16 vCPUs (Intel Xeon).", "Together these used 12 vCPU-minutes."]}}